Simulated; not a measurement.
{"formula": "Ba3Cr2S6", "space_group": "R-3c", "property": "phonon spectrum", "method": {"name": "harmonic phonons by finite displacements in r²SCAN", "program": "The DFT code for the forces and phonopy 4.13 for the interpolation, with our own scripts for the force constants and sums", "known_error": "In our tests of r²SCAN on magnetic insulators, mostly with a U, the highest optical frequency at Γ, without any longitudinal shift, was typically 1% from the measured one and at worst 35% (17 crystals), and the entropy, which lacks the spins' part, up to 22% too low (4)."}, "notes": ["The force constants are from frozen waves at 4 distinct wavevectors, on a superlattice that is at least 16 Å across.", "The LO–TO splitting is from Born charges and ε∞ found by perturbation theory with PBEsol+U, on the crystal as relaxed in PBEsol+U, with a U of 2.8 eV on Cr, so the longitudinal modes and the highest frequency are less sure than the rest.", "The sums over the modes are given whether or not the crystal survives to each temperature, and leave out anharmonicity, thermal expansion and the spins' part.", "The forces are those of its calculated ferrimagnetic order at 0 K.", "An instability between the calculated wavevectors could be missed, as could a weak one to a uniform strain.", "The Debye temperature is that of a Debye spectrum with the same mean frequency, and can lie far from the usual one, which rests on the sound waves.", "The dispersion's lines are in the reciprocal axes of the conventional cell, and run from Γ up to the wave that doubles the primitive cell. A point with * is interpolated, which is least sure for the lowest branches, and can make a real mode imaginary. At ζ = 0 the longitudinal modes have their shift for that direction.", "Wavevectors q are in the reciprocal axes of the conventional cell.", "The remaining notes are on the crystal's structure and ground state.", "The measured crystal that matches it was made under high pressure, and may be only metastable at normal pressure.", "r²SCAN can choose the wrong magnetic order, or give one to a crystal that really has none."], "caution": "The crystal's structure or ground state is in some doubt; see the notes after the results.", "values": {"has_imaginary_modes": false, "highest_frequency_cm-1": 330, "optical_frequencies_at_gamma_cm-1": [61, 64, 71, 71, 76, 76, 79, 81, 81, 95, 98, 98, 99, 100, 104, 104, 129, 129, 133, 133, 133, 133, 154, 157, 159, 170, 170, 181, 181, 183, 183, 189, 201, 212, 212, 214, 221, 221, 222, 222, 225, 225, 227, 232, 232, 238, 238, 256, 256, 265, 265, 279, 280, 280, 283, 283, 288, 289, 303, 303, 305, 308, 325], "frequencies_at_zone_boundary_cm-1": {"q = (1/2, 0, 1/2)": [45, 45, 57, 57, 64, 64, 77, 77, 80, 80, 82, 82, 90, 90, 95, 95, 104, 104, 117, 117, 125, 125, 133, 133, 153, 153, 159, 159, 162, 162, 175, 175, 199, 199, 200, 200, 205, 205, 215, 215, 221, 221, 228, 228, 230, 230, 235, 235, 249, 249, 253, 253, 266, 266, 268, 268, 279, 279, 297, 297, 300, 300, 316, 316, 322, 322], "q = (0, 1/2, 1)": [46, 49, 64, 65, 67, 69, 74, 74, 77, 81, 83, 85, 86, 87, 95, 97, 100, 100, 120, 128, 130, 131, 134, 140, 145, 149, 157, 159, 164, 174, 179, 180, 182, 184, 185, 201, 207, 210, 212, 219, 222, 223, 227, 228, 229, 232, 233, 235, 245, 247, 252, 252, 256, 257, 280, 283, 284, 285, 286, 286, 301, 304, 311, 323, 325, 330], "q = (0, 0, 3/2)": [61, 61, 61, 61, 68, 68, 77, 77, 77, 77, 88, 88, 91, 91, 91, 91, 105, 105, 123, 123, 128, 128, 128, 128, 150, 150, 159, 159, 159, 159, 178, 178, 196, 196, 196, 196, 203, 203, 217, 217, 217, 217, 226, 226, 233, 233, 233, 233, 248, 248, 248, 248, 258, 258, 258, 258, 280, 280, 311, 311, 314, 314, 314, 314, 320, 320]}, "dispersion_cm-1": {"(ζ, 0, 0)": {"ζ = 0": [0, 0, 0, 61, 64, 71, 71, 76, 76, 79, 81, 81, 95, 98, 99, 99, 100, 104, 104, 129, 132, 133, 133, 133, 154, 157, 159, 164, 170, 170, 181, 181, 183, 184, 189, 201, 212, 212, 214, 221, 221, 222, 223, 225, 226, 227, 232, 232, 238, 238, 256, 263, 265, 265, 279, 280, 281, 283, 283, 288, 289, 303, 305, 308, 324, 325], "ζ = 3/4*": [45, 49, 60, 60, 67, 72, 75, 76, 79, 81, 84, 87, 89, 92, 92, 94, 99, 102, 109, 128, 130, 133, 139, 141, 142, 149, 153, 162, 166, 176, 178, 178, 183, 184, 184, 203, 206, 207, 216, 216, 221, 224, 226, 229, 230, 231, 232, 241, 241, 250, 251, 253, 255, 257, 275, 278, 280, 283, 291, 294, 302, 305, 314, 323, 325, 327], "ζ = 3/2": [46, 49, 64, 65, 67, 69, 74, 74, 77, 81, 83, 85, 86, 87, 95, 97, 100, 100, 120, 128, 130, 131, 134, 140, 145, 149, 157, 159, 164, 174, 179, 180, 182, 184, 185, 201, 207, 210, 212, 219, 222, 223, 227, 228, 229, 232, 233, 235, 245, 247, 252, 252, 256, 257, 280, 283, 284, 285, 286, 286, 301, 304, 311, 323, 325, 330]}, "(ζ, ζ, 0)": {"ζ = 0": [0, 0, 0, 61, 64, 71, 71, 76, 76, 79, 81, 81, 95, 98, 99, 99, 100, 104, 104, 129, 132, 133, 133, 133, 154, 157, 159, 164, 170, 170, 181, 181, 183, 184, 189, 201, 212, 212, 214, 221, 221, 222, 223, 225, 226, 227, 232, 232, 238, 238, 256, 263, 265, 265, 279, 280, 281, 283, 283, 288, 289, 303, 305, 308, 324, 325], "ζ = 1/3*": [38, 50, 53, 63, 68, 70, 73, 77, 79, 80, 82, 85, 87, 91, 94, 98, 98, 100, 102, 129, 131, 132, 138, 140, 149, 152, 159, 159, 166, 175, 177, 180, 183, 184, 185, 202, 206, 210, 214, 219, 221, 222, 226, 227, 230, 230, 233, 235, 244, 244, 252, 257, 257, 260, 279, 280, 280, 286, 287, 289, 299, 305, 309, 321, 322, 330], "ζ = 1/2": [46, 49, 64, 65, 67, 69, 74, 74, 77, 81, 83, 85, 86, 87, 95, 97, 100, 100, 120, 128, 130, 131, 134, 140, 145, 149, 157, 159, 164, 174, 179, 180, 182, 184, 185, 201, 207, 210, 212, 219, 222, 223, 227, 228, 229, 232, 233, 235, 245, 247, 252, 252, 256, 257, 280, 283, 284, 285, 286, 286, 301, 304, 311, 323, 325, 330]}, "(0, 0, ζ)": {"ζ = 0": [0, 0, 0, 61, 64, 71, 71, 76, 76, 80, 81, 81, 95, 98, 98, 100, 104, 104, 105, 129, 129, 133, 133, 133, 133, 154, 157, 159, 170, 170, 181, 181, 183, 183, 189, 211, 212, 212, 221, 221, 222, 222, 225, 225, 227, 232, 232, 238, 238, 249, 256, 256, 265, 265, 279, 280, 280, 283, 283, 288, 303, 303, 305, 308, 317, 325], "ζ = 3/4*": [39, 39, 60, 60, 62, 75, 78, 78, 80, 83, 84, 84, 90, 90, 95, 95, 103, 103, 123, 123, 124, 130, 130, 136, 148, 151, 151, 157, 168, 168, 174, 178, 190, 190, 191, 204, 204, 209, 218, 218, 224, 224, 225, 227, 227, 232, 232, 247, 247, 250, 250, 256, 256, 257, 279, 280, 281, 281, 288, 288, 301, 309, 318, 318, 322, 327], "ζ = 3/2": [61, 61, 61, 61, 68, 68, 77, 77, 77, 77, 88, 88, 91, 91, 91, 91, 105, 105, 123, 123, 128, 128, 128, 128, 150, 150, 159, 159, 159, 159, 178, 178, 196, 196, 196, 196, 203, 203, 217, 217, 217, 217, 226, 226, 233, 233, 233, 233, 248, 248, 248, 248, 258, 258, 258, 258, 280, 280, 311, 311, 314, 314, 314, 314, 320, 320]}}, "density_of_states": {"bin_width_cm-1": 20, "percent_of_modes": [0, 1, 4, 10, 10, 4, 7, 7, 6, 5, 8, 11, 8, 5, 5, 6, 3]}, "mean_frequency_cm-1": 182, "mean_frequency_by_element_cm-1": {"Ba": 88, "Cr": 207, "S": 221}, "debye_temperature_of_the_mean_frequency_K": 349, "widest_gap_cm-1": 0, "zero_point_energy_meV_per_atom": 33.8, "vibrational_free_energy_meV_per_atom": {"50 K": 33, "100 K": 30, "200 K": 12, "298 K": -17, "600 K": -147, "1000 K": -379}, "vibrational_entropy_J_per_K_mol_atoms": {"50 K": 3.4, "100 K": 10.7, "200 K": 23.4, "298 K": 32.3, "600 K": 49.1, "1000 K": 61.7}, "isochoric_heat_capacity_J_per_K_mol_atoms": {"50 K": 6.7, "100 K": 14.7, "200 K": 21.3, "298 K": 23.1, "600 K": 24.5, "1000 K": 24.8}, "isochoric_specific_heat_at_298_K_J_per_g_K": 0.359, "mean_on_site_force_constant_N_per_m": {"Ba": 71, "Cr": 147, "S": 99}, "rms_displacement_along_one_axis_at_298_K_Å": {"Ba": 0.1, "Cr": 0.082, "S": 0.093}, "rms_displacement_along_one_axis_at_0_K_Å": {"Ba": 0.04, "Cr": 0.043, "S": 0.052}, "rms_displacement_by_axis_at_298_K_Å": {"Ba": {"c": 0.106, "perpendicular to c": 0.096}, "Cr": {"c": 0.082, "perpendicular to c": 0.082}, "S": {"c": 0.09, "perpendicular to c": 0.094}}}, "structure": {"cell": {"a": 11.91, "c": 12.81}, "sites": [["Ba", "18e", 0.3854, 0, 0.25], ["Cr", "6a", 0, 0, 0.25], ["Cr", "6b", 0, 0, 0], ["S", "36f", 0.0321, 0.1708, 0.3784]], "relaxed_in": "r²SCAN", "starting_structure": "a measured one from the Crystallography Open Database"}, "ground_state": {"method": "r²SCAN", "program": "dft", "energy_above_hull_meV_per_atom": 26, "magnetic_order": "ferrimagnetic"}, "notes_on_the_results": {"notes": ["The optical frequencies at Γ are without the shift of the longitudinal modes, which takes none above the highest.", "The zone's boundary is listed only where a wave doubles the cell. The softest mode there has 74% of its kinetic energy on Ba and 19% on S. Ba moves furthest.", "The spectrum has no gap wider than 6 cm⁻¹.", "The remaining notes are on the crystal's structure and ground state.", "Without a U, the gap in r²SCAN of a compound with moments on an open d shell can be several times too narrow."]}, "run_times": {"this_property": ["r²SCAN single point, 57 runs (spin-polarised): from 23 s (22 atoms, 4×4×4 k-mesh) to 2.7 min (44 atoms, 32 k-points) on 16 vCPUs (AMD EPYC), summing to 83 min.", "PBEsol+U single point (22 atoms, 3×3×3 k-mesh, spin-polarised): 16 s on 4 vCPUs (AMD EPYC).", "PBEsol+U single point, 2 runs (22 atoms, spin-polarised): 10 s (108 k-points) and 18 s (128 k-points) on 16 vCPUs (AMD EPYC).", "PBEsol+U relaxation (22 atoms, 54 k-points, spin-polarised, 5 steps): 13 s on 16 vCPUs (AMD EPYC).", "PBEsol+U single point with band energies, 4 runs (22 atoms, 108 k-points, spin-polarised): from 10 s (bands at 6 k-points) to 27 s (bands at 51 k-points) on 16 vCPUs (AMD EPYC), summing to 67 s.", "PBEsol+U DFPT permittivity and Born charges with their ground state (22 atoms, 54 k-points, 288-point k-mesh for the field's response in a reduced basis, spin-polarised): 5.2 min on 32 vCPUs (AMD EPYC).", "phonopy, phonon spectrum and thermal properties from given force constants (22 atoms): 6 s on 4 vCPUs (Intel Xeon).", "phonopy, phonon density of states from given force constants (22 atoms): 2 s on 4 vCPUs (Intel Xeon).", "phonopy, phonon dispersion from given force constants (22 atoms): 2 s on 4 vCPUs (Intel Xeon).", "Together these used 25 vCPU-hours."]}}